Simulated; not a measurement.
{"formula": "CeAgP4O12", "space_group": "P2_1/c", "property": "band gap", "method": {"name": "HSE06, without phonons or spin–orbit coupling", "program": "dft", "known_error": "We have no test on such magnets, and in our tests on 44 magnetic insulators of 3d metals HSE06 missed the measured gap by 0.7 eV on average."}, "notes": ["The remaining notes are on the crystal's structure and ground state.", "r²SCAN+U can choose the wrong magnetic order, or give one to a crystal that really has none."], "caution": "The crystal's structure or ground state is in some doubt; see the notes after the results.", "structure": {"cell": {"a": 7.295, "b": 13.208, "c": 12.349, "beta": 125.54}, "sites": [["Ag", "4e", 0.0641, 0.2256, 0.0668], ["Ce", "4e", 0.4608, 0.2155, 0.9757], ["P", "4e", 0.0069, 0.5985, 0.2553], ["P", "4e", 0.1184, 0.6142, 0.7371], ["P", "4e", 0.3396, 0.627, 0.1947], ["P", "4e", 0.4298, 0.0882, 0.6977], ["O", "4e", 0.0788, 0.5144, 0.7926], ["O", "4e", 0.0881, 0.1426, 0.8957], ["O", "4e", 0.0964, 0.6213, 0.1667], ["O", "4e", 0.1913, 0.6033, 0.4007], ["O", "4e", 0.1953, 0.1642, 0.2949], ["O", "4e", 0.2153, 0.6901, 0.8458], ["O", "4e", 0.3015, 0.579, 0.7128], ["O", "4e", 0.323, 0.71, 0.1074], ["O", "4e", 0.347, 0.1595, 0.5843], ["O", "4e", 0.3521, 0.5227, 0.1335], ["O", "4e", 0.3623, 0.1066, 0.7891], ["O", "4e", 0.481, 0.1311, 0.1597]], "relaxed_in": "r²SCAN+U (U = 1 eV on Ce)", "starting_structure": "a calculated one from the Materials Project"}, "values": {"band_gap_eV": 4.31, "gap_type": "direct", "valence_top_at": "Γ", "conduction_bottom_at": "Γ", "least_direct_gap_eV": 4.31, "sizes_of_the_largest_moments_within_atomic_spheres_μB": {"Ce": 0.95}}, "ground_state": {"method": "r²SCAN+U", "program": "dft", "energy_above_hull_meV_per_atom": 0, "band_gap_eV": 2.03, "magnetic_order": "ferromagnetic", "kind_of_order_is_decided_in_this_method": false}, "notes_on_the_results": {"notes": ["Both edges belong to the majority spin.", "The remaining notes are on the crystal's structure and ground state.", "The magnetic order is undecided, since the lowest states are too close to rank with confidence."]}, "run_times": {"this_property": ["HSE06 single point with band energies (72 atoms, 6 k-points, bands at 6 k-points, spin-polarised): 23 min on 32 vCPUs (AMD EPYC)."]}}